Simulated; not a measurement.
{"formula": "Cu7Zn3", "space_group": "C2/m", "property": "relaxed structure and formation energy", "method": {"name": "r²SCAN", "program": "dft", "known_error": "On alloys and other crystals with few anions or none in our tests, it missed measured formation enthalpies by 0.05 eV per atom and volumes by 1.5% on average. Its competing phases and elements may have used any of our builds. Put on one zero, their energies agreed within 0.13 meV per atom in nine of ten, but about one magnetic run in fifty ended in another state."}, "notes": ["A learned potential took the relaxation's first steps, and DFT finished it. No distortion of lower symmetry was looked for, except any that an order of spins or orbitals brings, so the crystal may be unstable against one.", "The hull is built from a list of measured and predicted phases of these elements, in the same method. Most of those were relaxed by a learned potential and then loosely by DFT, which in a few left the potential's cell as it was.", "In our tests the cohesive energies of 22 transition metals missed by 0.4 eV per atom on average, and a compound carries its elements' errors in proportion.", "The states at the Fermi level are averaged over about 0.1 eV.", "A label such as Cu1 counts that element's sites, in the structure's order.", "The formation energy is relative to fcc Cu and hcp Zn.", "Our list of phases has no other structure of this formula, so none was compared."], "values": {"formation_energy_eV_per_atom": -0.08, "energy_above_hull_meV_per_atom": 2, "cohesive_energy_eV_per_atom": 3.25, "band_gap_eV": 0.0, "states_at_fermi_level_per_eV_per_atom": 0.28, "unenhanced_sommerfeld_coefficient_mJ_per_K2_per_mol_of_atoms": 0.65, "density_g_per_cm3": 8.85, "volume_Å3_per_atom": 12.02, "magnetic_order": "none", "dimensions_of_bonding": 3, "is_polar": false, "nearest_neighbours_Å": {"Cu–Zn": 2.53, "Cu–Cu": 2.55}, "neighbours": {"Cu1": "4 Zn (2 at 2.54 and 2 at 2.56 Å) and 8 Cu at 2.57 Å [cuboctahedron]", "Cu2": "5 Zn at 2.53 to 2.60 Å and 7 Cu (2 at 2.57, 1 at 2.58 and 4 at 2.59 Å) [cuboctahedron]", "Cu3": "7 Cu at 2.55 to 2.59 Å and 5 Zn (2 at 2.57, 2 at 2.58 and 1 at 2.59 Å) [cuboctahedron]", "Cu4": "8 Cu at 2.55 to 2.58 Å and 4 Zn at 2.57 Å [cuboctahedron]", "Zn1": "12 Cu (4 at 2.56, 4 at 2.57 and 4 at 2.58 Å) [cuboctahedron]", "Zn2": "10 Cu at 2.53 to 2.60 Å and 2 Zn at 2.65 Å [cuboctahedron]"}, "lowest_mixture_of_other_formulas": [{"formula": "Cu3Zn", "space_group": "Pm-3m", "share_of_atoms": 0.863, "formation_energy_eV_per_atom": -0.076, "structure_is_by_analogy": true}, {"formula": "Cu5Zn8", "space_group": "I-43m", "share_of_atoms": 0.137, "formation_energy_eV_per_atom": -0.126, "structure_is_from": "the Materials Project"}], "energy_above_that_mixture_meV_per_atom": 2}, "measured": ["Measured on Cu0.7Zn0.3 (alloy): band gap 0 eV (metallic, no gap)."], "structure": {"cell": {"a": 13.103, "b": 3.659, "c": 5.126, "beta": 101.98}, "sites": [["Cu", "2a", 0, 0, 0], ["Cu", "4i", 0.2, 0, 0.6013], ["Cu", "4i", 0.4001, 0, 0.1964], ["Cu", "4i", 0.4012, 0, 0.6976], ["Zn", "2c", 0, 0, 0.5], ["Zn", "4i", 0.1985, 0, 0.1079]], "relaxed_in": "r²SCAN", "before_relaxation": {"source": "a calculated one from the Alexandria database", "space_group": "C2/m", "cell": {"a": 13.193, "b": 3.758, "c": 5.175, "beta": 101.53}, "sites": [["Cu", "2a", 0, 0, 0], ["Cu", "4i", 0.1999, 0, 0.6017], ["Cu", "4i", 0.4002, 0, 0.196], ["Cu", "4i", 0.4013, 0, 0.6971], ["Zn", "2c", 0, 0, 0.5], ["Zn", "4i", 0.1983, 0, 0.1082]]}}, "notes_on_the_results": {"notes": ["The relaxed crystal is itself among the listed phases, one from Alexandria.", "No lower state came from starting with parallel spins."]}, "run_times": {"relaxation_and_ground_state": ["The learned potential PET-MAD, first guess at the structure, which DFT may not use (10 atoms): 10 s on 4 vCPUs (AMD EPYC).", "r²SCAN single point, 2 runs (10 atoms): 12 s (288 k-points, light settings) and 15 s (80 k-points, spin-polarised) on 4 vCPUs (AMD EPYC).", "r²SCAN single point, 3 runs (10 atoms): from 9 s (288 k-points, spin-polarised, light settings) to 13 s (768 k-points) on 16 vCPUs (AMD EPYC), summing to 32 s.", "r²SCAN relaxation, 2 runs (10 atoms): 15 s (360 k-points, 7 steps) and 29 s (768 k-points, 5 steps) on 16 vCPUs (AMD EPYC).", "r²SCAN single point with band energies (10 atoms, 405 k-points, bands at 528 k-points): 18 s on 16 vCPUs (AMD EPYC).", "Together these used 28 vCPU-minutes."]}}